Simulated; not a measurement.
{"formula": "ZrTe3", "space_group": "P2_1/m", "property": "core-level shift in X-ray photoemission", "of": {"line": "Zr 3d", "reference": "zirconium, in space group 194"}, "method": {"name": "r²SCAN without spin–orbit coupling, with a core electron lifted to the Fermi level on one atom in a supercell of 32 atoms, and the valence electrons relaxed (ΔSCF). Our own script subtracts the reference crystal's result", "program": "VASP 6.6.1", "known_error": "In our tests on 43 lines of metals it missed the measured shifts by 0.3 eV on average, and Pd's and Pt's in intermetallics were about 0.6 too high."}, "notes": ["A positive shift is a higher binding energy than the reference's. The initial-state part is from the level's depth in the ground state, and the screening part is positive where the hole is screened less well than in the reference. Satellites, vibrations and surfaces are left out.", "The level's depth is from the crystal's own cell, and the screening part from two runs of the supercell with the same settings, with the hole and without. There the hole's atom is a species of its own, and the others may have softer PAW files.", "The reference was calculated at its measured structure."], "structure": {"cell": {"a": 5.902, "b": 3.943, "c": 10.242, "beta": 97.89}, "sites": [["Zr", "2e", 0.2103, 0.25, 0.3332], ["Te", "2e", 0.0707, 0.25, 0.83], ["Te", "2e", 0.5941, 0.25, 0.8365], ["Te", "2e", 0.7364, 0.25, 0.4466]], "relaxed_in": "r²SCAN+rVV10", "starting_structure": "a measured one from the Crystallography Open Database"}, "values": {"binding_energy_from_the_fermi_level_eV": 179.76, "binding_energy_shift_eV": 0.96, "initial_state_part_eV": 0.79, "screening_part_eV": 0.17, "counted_from": "the Fermi level", "reference_counted_from": "the Fermi level"}, "ground_state": {"method": "r²SCAN+rVV10", "program": "our DFT code", "energy_above_hull_meV_per_atom": 0, "magnetic_order": "none"}, "run_times": {"this_property": ["VASP, r²SCAN ground state with its core levels, 2 runs: 45 s (2 atoms, 5,733 k-points) and 67 s (8 atoms, 392 k-points) on 16 vCPUs (AMD EPYC).", "VASP, r²SCAN ΔSCF core-level binding energy from a ground state and a core-hole run, 2 runs: 8.0 min (32 atoms, 24 k-points) and 9.2 min (36 atoms, 48 k-points) on 16 vCPUs (AMD EPYC).", "Together these used 5.1 vCPU-hours.", "Its runs, timed or not, include those on its reference."]}}